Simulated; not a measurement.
{"formula": "BaAuGaGe2", "space_group": "I-4m2", "property": "electric field gradients and quadrupole couplings", "method": {"name": "r²SCAN", "program": "dft", "known_error": "These runs use's own PAW data, which differ from the ground state's."}, "notes": ["The gradients are for atoms at rest. Vzz is the tensor's principal value of largest size. A coupling is the size of eQVzz/h, for the isotope's tabulated quadrupole moment Q (Stone, IAEA, INDC(NDS)-0833, 2021).", "Spin–orbit coupling is left out, which can move the gradients at and beside Au. In our tests it moved some heavy elements' by next to nothing, and Bi's in Bi₂Se₃ by over half."], "caution": "Some of these results are doubtful; see the notes after them.", "structure": {"cell": {"a": 4.659, "c": 10.49}, "sites": [["Ba", "2a", 0, 0, 0], ["Au", "2c", 0, 0.5, 0.25], ["Ga", "2d", 0, 0.5, 0.75], ["Ge", "4e", 0, 0, 0.3766]], "relaxed_in": "r²SCAN", "starting_structure": "a calculated one from the Alexandria database"}, "values": {"sites": {"Ba": {"Vzz_1e21_V_per_m2": 0.83, "asymmetry": 0.0, "isotope": "137Ba", "quadrupole_coupling_size_MHz": 4.75, "highest_NQR_line_MHz": 2.37}, "Au": {"Vzz_1e21_V_per_m2": -7.03, "asymmetry": 0.0, "Vzz_axis": "along c", "isotope": "197Au", "quadrupole_coupling_size_MHz": 93.0, "highest_NQR_line_MHz": 46.5}, "Ga": {"Vzz_1e21_V_per_m2": -6.46, "asymmetry": 0.0, "isotope": "69Ga", "quadrupole_coupling_size_MHz": 26.7, "highest_NQR_line_MHz": 13.3}, "Ge": {"Vzz_1e21_V_per_m2": -4.87, "asymmetry": 0.63, "isotope": "73Ge", "quadrupole_coupling_size_MHz": 23.1, "highest_NQR_line_MHz": 3.72}}}, "ground_state": {"method": "r²SCAN", "program": "dft", "energy_above_hull_meV_per_atom": 55, "magnetic_order": "none"}, "notes_on_the_results": {"notes": ["By Löwdin's projections in the DFT code, Au's d orbitals hold 9.61 electrons, and dxy + dx²−y² − (dxz + dyz)/2 − dz² is −0.01, with z along the axis of Vzz. These counts move charge from anions to cations, so they compare only between sites with like neighbours, and to about 0.03 electron. A positive imbalance makes Vzz more positive, but uneven p orbitals, which aren't counted, often outweigh it.", "The gradient at Au is less sure than the known error says. Those of linear gold(I) were 11 to 38% too small, and those of square-planar gold(III) up to 1.9 mm/s off, most of all where the measured one is near zero.", "At Ba, Ga and Ge, a coarser mesh of k-points may change the gradient by up to a quarter, or by 0.04 × 10²¹ V/m² where it is small."]}, "run_times": {"this_property": ["r²SCAN single point with electric field gradients (5 atoms, 3,888 k-points): 69 s on 4 vCPUs (Intel Xeon).", "r²SCAN single point with electric field gradients on a coarser k-mesh as a check (5 atoms, 1,600 k-points): 39 s on 4 vCPUs (Intel Xeon).", "r²SCAN single point (5 atoms, 864 k-points): 25 s on 4 vCPUs (Intel Xeon).", "Together these used 8.9 vCPU-minutes."]}}